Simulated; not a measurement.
{"formula": "EuSnSi3O9", "space_group": "P-6c2", "property": "relaxed structure and formation energy", "method": {"name": "r²SCAN", "program": "dft", "known_error": "On oxides and halides in our tests, it missed measured formation enthalpies by 0.07 eV per atom and volumes by 1% on average. Its competing phases and elements may have used any of our builds. Put on one zero, their energies agreed within 0.13 meV per atom in nine of ten, but about one magnetic run in fifty ended in another state."}, "notes": ["A learned potential took the relaxation's first steps, and DFT finished it. No distortion of lower symmetry was looked for, except any that an order of spins or orbitals brings, so the crystal may be unstable against one.", "The values with spin–orbit coupling rest on a further run, with no atom moved and the spins started along c. All the others leave it out.", "The hull is built from a list of measured and predicted phases of these elements, in the same method. Most of those were relaxed by a learned potential and then loosely by DFT, which in a few left the potential's cell as it was.", "A label such as O1 counts that element's sites, in the structure's order.", "Our list of phases has no other structure of this formula, so none was compared.", "r²SCAN can make the volume of a compound of divalent Eu 5% too small.", "With spin–orbit coupling a gap in r²SCAN is usually too narrow, so it needn't be nearer the real one than the gap without.", "r²SCAN can choose the wrong magnetic order, or give one to a crystal that really has none."], "caution": "Some of these results are doubtful; see the notes after them.", "values": {"formation_energy_eV_per_atom": -2.845, "energy_above_hull_meV_per_atom": 15, "cohesive_energy_eV_per_atom": 6.06, "band_gap_eV": 0.16, "gap_is_direct": false, "least_direct_gap_eV": 0.17, "density_g_per_cm3": 4.43, "volume_Å3_per_atom": 13.37, "magnetic_order": "ferromagnetic", "kind_of_order_is_decided_in_this_method": false, "net_moment_μB_per_formula_unit": 7.0, "formation_energy_with_spin_orbit_eV_per_atom": -2.842, "band_gap_with_spin_orbit_eV": 0.0, "dimensions_of_bonding": 3, "is_polar": false, "nearest_neighbours_Å": {"Si–O": 1.61, "Sn–O": 2.05, "Eu–O": 2.63}, "neighbours": {"Eu": "6 O at 2.63 Å [6 more O at 3.47 Å]", "Sn": "6 O at 2.05 Å [SnO₆ octahedron, angles 82 to 93°]", "Si": "4 O (2 at 1.61 and 2 at 1.63 Å) [SiO₄ tetrahedron, angles 105 to 114°]", "O1": "2 Si at 1.63 Å (132° apart)", "O2": "1 Si at 1.61 Å, 1 Sn at 2.05 Å (Si–O–Sn 133°) and 1 Eu at 2.63 Å"}, "shortest_distances_of_other_pairs_Å": {"Si–Si": 2.98, "Sn–Si": 3.36, "Eu–Si": 3.69, "Eu–Sn": 3.82}, "lowest_mixture_of_other_formulas": [{"formula": "SiO2", "space_group": "P3_221", "share_of_atoms": 0.514, "formation_energy_eV_per_atom": -3.021, "structure_is_from": "the Materials Project"}, {"formula": "Eu5Si3O13", "space_group": "P6_3/m", "share_of_atoms": 0.3, "formation_energy_eV_per_atom": -3.287, "structure_is_from": "the Materials Project"}, {"formula": "SnO2", "space_group": "P4_2/mnm", "share_of_atoms": 0.171, "formation_energy_eV_per_atom": -1.869, "structure_is_from": "the Materials Project"}, {"formula": "Sn", "share_of_atoms": 0.014}], "energy_above_that_mixture_meV_per_atom": 15}, "structure": {"cell": {"a": 6.609, "c": 9.894}, "sites": [["Eu", "2a", 0, 0, 0], ["Sn", "2c", "1/3", "2/3", 0], ["Si", "6k", 0.4368, 0.0501, 0.25], ["O", "6k", 0.4161, 0.2864, 0.25], ["O", "12l", 0.0872, 0.3956, 0.1133]], "relaxed_in": "r²SCAN", "before_relaxation": {"source": "a guess, made by putting other elements into another crystal's structure, and relaxing or resizing it with learned potentials", "space_group": "P-6c2", "cell": {"a": 6.635, "c": 9.83}, "sites": [["Eu", "2a", 0, 0, 0], ["Sn", "2c", "1/3", "2/3", 0], ["Si", "6k", 0.4373, 0.051, 0.25], ["O", "6k", 0.4173, 0.2869, 0.25], ["O", "12l", 0.0865, 0.396, 0.1127]]}}, "notes_on_the_results": {"notes": ["Through its 6 O, Eu shares edges with 3 Sn, and corners with 6 Si. Through its 6 O, Sn shares edges with 3 Eu, and corners with 6 Si. Through its 4 O, Si shares corners with 2 Eu, 2 Sn and 2 Si (Si–O–Si 132°).", "The formation energy is relative to distorted bcc Eu (antiferromagnetic in r²SCAN), grey Sn, diamond Si and O₂ molecules.", "The relaxed crystal is itself among the listed phases, one built by analogy with a form of BaSnSi₃O₉.", "Going by its formulas, the lowest mixture of competing phases holds more trivalent Eu than the crystal does. r²SCAN binds that ion too weakly, and so puts the crystal too low against that mixture.", "The magnetic order is undecided, since the lowest states are too close to rank with confidence.", "The band gap is indirect, from K to Γ. Both edges of the gap belong to the majority spin. The least direct gap within one spin lies at Γ. r²SCAN puts europium's filled 4f states too high, so the real gap may be much wider than r²SCAN's.", "With spin–orbit coupling any gap is at most 0.03 eV."]}, "run_times": {"relaxation_and_ground_state": ["The learned potential PET-OMat, first guess at the structure, which DFT may not use (28 atoms): 7 s on 4 vCPUs (AMD EPYC).", "r²SCAN single point, 4 runs (28 atoms, spin-polarised): from 33 s (48 k-points, light settings) to 43 s (4×4×4 k-mesh, light settings) on 4 vCPUs (Intel Xeon), summing to 2.4 min.", "r²SCAN single point, 7 runs (spin-polarised): from 15 s (56 atoms, 24 k-points, light settings) to 72 s (56 atoms, 72 k-points) on 16 vCPUs, summing to 3.9 min.", "r²SCAN relaxation (28 atoms, 144 k-points, spin-polarised, 5 steps): 35 s on 16 vCPUs (Intel Xeon).", "r²SCAN single point with band energies, 3 runs (28 atoms, spin-polarised): from 12 s (48 k-points, bands at 12 k-points) to 43 s (144 k-points, bands at 49 k-points) on 16 vCPUs (Intel Xeon), summing to 94 s.", "r²SCAN+SOC single point with band energies (28 atoms, 48 k-points, bands at 12 k-points): 24 s on 16 vCPUs (Intel Xeon).", "Together these used 1.9 vCPU-hours."]}}